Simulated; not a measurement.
{"formula": "Ca2HfO4", "space_group": "Pbca", "property": "elastic stiffness", "method": {"name": "r²SCAN, from the stresses under strains of about 1% with the atoms relaxed, at 0 K", "program": "dft", "known_error": "In our tests of r²SCAN on semiconductors and insulators without moments, the bulk modulus was typically 6% from the measured one (167 crystals), and the shear modulus 4%, mostly too high (57)."}, "notes": ["The constants are the independent ones, in Voigt's notation, with x along a and y in the plane of a and b.", "The first three moduli are a polycrystal's, as Hill's means of Reuss's and Voigt's bounds, and they give the sound speeds and the Debye temperature. The hydrostatic bulk modulus is a single crystal's, in the limit of zero pressure. The minimum conductivity is Cahill's estimate of what vibrations alone would carry in the same solid fully disordered, at high temperature, and isn't the crystal's.", "An elastically stable crystal can still have unstable vibrations.", "The values leave out spin–orbit coupling.", "The remaining notes are on the crystal's structure and ground state.", "The gap in r²SCAN is typically 20 to 30% too narrow, by our tests."], "caution": "The crystal's structure or ground state is in some doubt; see the notes after the results.", "structure": {"cell": {"a": 5.639, "b": 5.766, "c": 11.841}, "sites": [["Ca", "8c", 0.0107, 0.0551, 0.3452], ["Hf", "4a", 0, 0, 0], ["O", "8c", 0.0955, 0.0416, 0.8321], ["O", "8c", 0.1971, 0.1989, 0.5337]], "relaxed_in": "r²SCAN", "starting_structure": "a calculated one from the Alexandria database"}, "values": {"bulk_modulus_GPa": 137, "shear_modulus_GPa": 67.3, "young_modulus_GPa": 173, "poisson_ratio": 0.29, "elastically_stable": true, "elastic_constants_GPa": {"C11": 206, "C12": 105, "C13": 87.8, "C22": 230, "C23": 104, "C33": 207, "C44": 67.6, "C55": 76.9, "C66": 80.2}, "density_g_per_cm3": 5.57, "hydrostatic_bulk_modulus_GPa": 136, "bulk_modulus_bounds_GPa": [136, 137], "shear_modulus_bounds_GPa": [66.6, 68.0], "universal_anisotropy_index": 0.12, "bulk_over_shear_modulus": 2.03, "young_moduli_along_x_y_z_GPa": [148, 156, 149], "linear_compressibilities_along_x_y_z_per_TPa": [2.75, 1.85, 2.74], "longitudinal_sound_speed_km_per_s": 6.38, "transverse_sound_speed_km_per_s": 3.48, "mean_sound_speed_km_per_s": 3.88, "debye_temperature_K": 482, "minimum_lattice_thermal_conductivity_W_per_m_K": 1.3}, "ground_state": {"method": "r²SCAN", "program": "dft", "energy_above_hull_meV_per_atom": 37, "magnetic_order": "none"}, "notes_on_the_results": {"notes": ["The remaining notes are on the crystal's structure and ground state.", "Another structure of this formula, one from the Materials Project in space group Pbam, lies 34 meV per atom below the crystal."]}, "run_times": {"this_property": ["r²SCAN relaxation in a fixed cell for the elastic constants, 7 runs (28 atoms, 48 k-points): from 8 s (1 step) to 46 s (4 steps) on 16 vCPUs, summing to 2.8 min."]}}